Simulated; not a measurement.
{"formula": "Sr3In2As4", "space_group": "C2/m", "property": "refractive index and optical absorption", "method": {"name": "r²SCAN+rVV10 by independent particles, moved to HSE06's gap, without excitons, local fields, phonons or spin–orbit coupling", "program": "dft", "known_error": "In our tests on 54 crystals with direct gaps over 1.2 eV, it missed the refractive index measured below the gap by 3% on average, while Abbe numbers were about a quarter too high, and absorption near the edge was often only half the measured."}, "caution": "Some of these results are doubtful; see the notes after them.", "values": {"refractive_index_at_long_wavelengths": 3.09, "electronic_permittivity": 9.56, "refractive_index_at_589_nm": 3.59, "refractive_index_at_589_nm_by_polarisation": {"along b": 3.4, "perpendicular to the bc plane": 3.41, "along c": 3.93}, "birefringence_at_long_wavelengths": 0.245, "birefringence_at_589_nm": 0.53, "abbe_number": null, "onset_of_direct_absorption_at_1_per_μm_eV": 1.02, "onset_above_band_gap_eV": 0.32, "onset_of_direct_absorption_at_10_per_μm_eV": 2.32, "direct_absorption_at_589_nm_per_μm": 7.0, "efficiency_of_an_ideal_solar_cell_0.5_μm_thick_by_direct_absorption_percent": 17.3}, "structure": {"cell": {"a": 14.509, "b": 4.353, "c": 10.821, "beta": 128.52}, "sites": [["Sr", "2a", 0, 0, 0], ["Sr", "4i", 0.3779, 0, 0.2264], ["In", "4i", 0.3072, 0, 0.6572], ["As", "4i", 0.0902, 0, 0.3727], ["As", "4i", 0.3105, 0, 0.8977]], "relaxed_in": "r²SCAN+rVV10", "starting_structure": "a calculated one from the Alexandria database"}, "ground_state": {"method": "r²SCAN+rVV10", "program": "dft", "energy_above_hull_meV_per_atom": 60, "magnetic_order": "none"}, "notes_on_the_results": {"notes": ["Every transition is moved up by 0.25 eV, which makes the least direct gap 0.97 eV, as in HSE06. The band gap in HSE06 is 0.70 eV, and without phonons nothing is absorbed between the two.", "The transition across r²SCAN+rVV10's least direct gap, at Γ, is allowed: its Kane energy 2|p|²/m is 1.55 eV, as a mean over polarisations.", "Some polarisation reaches 1 per μm at 0.98 eV, and at 1.53 eV all of them do, a spread of 0.55 eV. The first polarisation lies along b and the last nearly perpendicular to the ab plane, 90° apart.", "Up to 8 eV, the mean ε₂, smoothed by 0.1 eV, has a peak of 14 at 3.4 eV.", "Light of 589 nm lies above the direct gap, so the index there is the real part of a complex one, which we haven't tested and which can change fast with the wavelength. The mean index rises by 0.4091 from 656 to 486 nm, for an Abbe number of 6.3, which doesn't count, since the crystal absorbs at or near those wavelengths.", "Sunlight (AM1.5G) offers 60.5 mA/cm² above the band gap of 0.70 eV, of which a film 500 nm thick on a mirror, with no reflection at its front, absorbs 44.9 by direct transitions. With only the radiative loss of a perfect absorber with that gap, a film's efficiency would be 17.3%.", "The onsets share the error of HSE06's gap. In our tests on 27 semiconductors to which it gave under 1 eV, HSE06 missed the measured gap by 0.2 eV on average.", "The remaining notes are on the crystal's structure and ground state.", "The crystal lies 60 meV per atom above another structure of this formula, one built by analogy with a form of Sr₃In₂P₄, in space group Pnnm.", "In r²SCAN+rVV10, a gap as narrow as this crystal's is often half the real one, or less."]}, "run_times": {"this_property": ["HSE06 single point with band energies (9 atoms, 60 k-points, bands at 3 k-points): 15 s on 16 vCPUs (AMD EPYC).", "r²SCAN+rVV10 single point with independent-particle optics (9 atoms, 135 k-points, 121 bands, k·p interpolation between the k-points): 52 s on 4 vCPUs (AMD EPYC).", "r²SCAN+rVV10 single point with independent-particle optics (9 atoms, 135 k-points, 1 k-point for the optics, 30 empty bands): 55 s on 4 vCPUs (Intel Xeon).", "Together these used 11 vCPU-minutes."]}}